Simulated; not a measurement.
{"material": "amorphous B₀.₈Ti₀.₂O₁.₃₇N₀.₁₅ on Si", "family": "amorphous insulators on silicon, germanium and other cubic channels", "design": {"channel": "Si", "host": "B", "guest": "Ti", "share": 0.2, "nitrogen": 0.1}, "what": "one cell of amorphous B₀.₈Ti₀.₂O₁.₃₇N₀.₁₅", "formula": "Ti10B40N8O68", "method": "Quenched from the melt with the learned potential PET-MAD, which also gave the vibrations, and relaxed with its cell in r²SCAN (our DFT code). The gap with vibrations is from one snapshot, so its difference from the gap at rest is noisy. A gap is at Γ. It passes over one filled level for every 20 anions, and up to as many empty ones that are spread over fewer than ten atoms. The optical permittivity is from r²SCAN in VASP.", "check_against_measurements": {"summary": "This method failed its check, against internal photoemission from one group on 12 channels and photoemission from seven groups on silicon. Between channels, a change in the insulator's conduction edge over the channel's valence edge was 0.68 eV off (root mean square), where 0.5 was allowed and predicting no change gives 0.70. A change of insulator was 0.69 eV off for electrons, against 0.64, and 0.87 for holes, against 0.92. Without silica, both were about twice as far off as predicting no change. Against internal photoemission, the conduction edges of insulators other than silica lay 0.5 eV too low on silicon, on average, and 0.5 eV too high on germanium. Barriers for holes were 0.7 eV too high on average, and Al₂O₃'s and HfO₂'s on silicon 0.9 to 2.3 eV too high. Nine of the alloy channels weren't compared, SiGe among them. The channel's gap, which the barrier for electrons subtracts, is unchecked, as are the density, the permittivity and the bonds.", "properties": {}}, "caveats": ["By our own rule, a cell is partly crystallised if its cations' strongest Bragg peak is over half a perfect crystal's. Glassy ones have 0.15 to 0.4 of it, and some lie between.", "The hybrid's gaps of these glasses can miss those of real films by about 2 eV either way. Silica's is 9.9 eV against a measured 8.9 (Afanas'ev and Stesmans, 2000)."], "quench_ps": 13.8, "partly_crystallised": false, "density_g_cm3": 2.057, "optical_permittivity_zz": 2.728, "gap_ev": {"r2scan": 3.612, "hse06": 4.753, "dielectric_dependent_pbe0": 6.632, "dielectric_dependent_pbe0_with_vibrations": 6.098}, "cations": {"B": {"anions_around": 2.9, "median_bond_angstrom": 1.368}, "Ti": {"anions_around": 5.1, "median_bond_angstrom": 1.877}}, "largest_force_left_ev_angstrom": 0.053, "structure_from_learned_potential": {"lattice_angstrom": [[12.048, 0.0, 0.0], [0.0, 12.048, 0.0], [0.0, 0.0, 12.048]], "sites_fractional": [["Ti", 0.3516, 0.2683, 0.1893], ["O", 0.8457, 0.8803, 0.3974], ["N", 0.644, 0.1575, 0.8041], ["O", 0.2095, 0.79, 0.3973], ["O", 0.3722, 0.0192, 0.632], ["O", 0.6508, 0.4062, 0.5165], ["O", 0.6933, 0.76, 0.4471], ["B", 0.7975, 0.798, 0.4611], ["O", 0.5575, 0.1022, 0.1063], ["O", 0.467, 0.3436, 0.1307], ["O", 0.4094, 0.8588, 0.8631], ["N", 0.7713, 0.2193, 0.654], ["O", 0.0444, 0.7501, 0.4883], ["O", 0.3308, 0.9427, 0.4318], ["B", 0.8093, 0.228, 0.5562], ["O", 0.2195, 0.5572, 0.4119], ["B", 0.3348, 0.7925, 0.9146], ["B", 0.1303, 0.1366, 0.8022], ["Ti", 0.9414, 0.5202, 0.9021], ["Ti", 0.6694, 0.5097, 0.9781], ["O", 0.7076, 0.5615, 0.6779], ["B", 0.9372, 0.2825, 0.4011], ["B", 0.5404, 0.7729, 0.6366], ["B", 0.898, 0.1468, 0.2688], ["B", 0.7596, 0.8333, 0.9876], ["Ti", 0.5638, 0.821, 0.3876], ["B", 0.5965, 0.0499, 0.7704], ["O", 0.6249, 0.5918, 0.0947], ["O", 0.1164, 0.3007, 0.6128], ["B", 0.1626, 0.1995, 0.6034], ["B", 0.0867, 0.6721, 0.7224], ["B", 0.198, 0.4144, 0.2176], ["O", 0.5757, 0.963, 0.4114], ["O", 0.9548, 0.2501, 0.9842], ["Ti", 0.8413, 0.3144, 0.0724], ["Ti", 0.6601, 0.1897, 0.1789], ["B", 0.5738, 0.606, 0.1951], ["O", 0.0364, 0.4076, 0.9013], ["O", 0.0223, 0.6743, 0.2565], ["O", 0.4999, 0.8329, 0.5569], ["B", 0.4994, 0.1867, 0.3727], ["O", 0.9173, 0.4014, 0.1585], ["B", 0.3855, 0.7019, 0.2461], ["N", 0.2733, 0.6869, 0.1958], ["Ti", 0.9567, 0.5558, 0.1758], ["O", 0.0844, 0.642, 0.837], ["B", 0.3185, 0.8381, 0.3876], ["N", 0.8347, 0.8312, 0.9139], ["O", 0.9711, 0.2273, 0.3099], ["O", 0.6847, 0.8361, 0.0644], ["B", 0.6951, 0.1641, 0.9031], ["B", 0.4516, 0.0809, 0.0711], ["O", 0.7737, 0.4826, 0.3832], ["B", 0.5845, 0.3955, 0.6086], ["B", 0.6727, 0.2362, 0.7112], ["O", 0.2489, 0.7482, 0.8536], ["O", 0.3541, 0.594, 0.5993], ["O", 0.3884, 0.4595, 0.4554], ["O", 0.1537, 0.899, 0.5572], ["B", 0.169, 0.6856, 0.9048], ["O", 0.9497, 0.9747, 0.8117], ["O", 0.9961, 0.7244, 0.681], ["B", 0.6948, 0.8591, 0.1783], ["B", 0.2985, 0.4804, 0.3893], ["O", 0.5618, 0.405, 0.9696], ["O", 0.0989, 0.2354, 0.8431], ["O", 0.6583, 0.601, 0.8637], ["O", 0.8156, 0.5876, 0.226], ["B", 0.1284, 0.4121, 0.6215], ["B", 0.5647, 0.358, 0.0745], ["O", 0.1768, 0.6604, 0.0151], ["O", 0.1209, 0.4977, 0.2177], ["O", 0.4967, 0.1495, 0.4804], ["O", 0.9513, 0.5981, 0.0334], ["O", 0.4946, 0.4624, 0.6205], ["B", 0.8132, 0.5222, 0.6749], ["O", 0.6276, 0.5768, 0.2914], ["O", 0.0429, 0.8668, 0.9192], ["B", 0.03, 0.2932, 0.914], ["O", 0.4023, 0.2141, 0.3213], ["B", 0.8388, 0.9473, 0.3071], ["O", 0.7463, 0.1739, 0.9914], ["O", 0.2893, 0.4174, 0.293], ["B", 0.6487, 0.6282, 0.7524], ["O", 0.1633, 0.1253, 0.6925], ["O", 0.9025, 0.0426, 0.3112], ["O", 0.0386, 0.4771, 0.5981], ["Ti", 0.2546, 0.0143, 0.5472], ["O", 0.8132, 0.4381, 0.962], ["B", 0.9669, 0.7457, 0.5722], ["O", 0.5601, 0.9823, 0.8526], ["O", 0.8577, 0.7545, 0.5488], ["B", 0.9512, 0.4404, 0.5356], ["N", 0.6724, 0.333, 0.1222], ["O", 0.8217, 0.1809, 0.1914], ["B", 0.4135, 0.5051, 0.5567], ["O", 0.3434, 0.7663, 0.025], ["O", 0.4282, 0.9953, 0.0002], ["N", 0.841, 0.4675, 0.5691], ["O", 0.5977, 0.3183, 0.6911], ["O", 0.2253, 0.4598, 0.6531], ["O", 0.2021, 0.155, 0.5085], ["O", 0.7812, 0.9261, 0.2108], ["O", 0.2084, 0.3255, 0.1506], ["B", 0.2638, 0.7037, 0.0782], ["B", 0.2511, 0.5712, 0.6377], ["O", 0.1367, 0.0408, 0.8637], ["B", 0.7493, 0.4539, 0.4891], ["B", 0.1362, 0.8152, 0.4853], ["O", 0.3638, 0.1441, 0.1053], ["B", 0.467, 0.9459, 0.9069], ["O", 0.6166, 0.8176, 0.243], ["N", 0.406, 0.7768, 0.337], ["O", 0.8489, 0.2292, 0.4567], ["Ti", 0.1599, 0.641, 0.2948], ["O", 0.1784, 0.6547, 0.6598], ["O", 0.5964, 0.0259, 0.6607], ["Ti", 0.5023, 0.0115, 0.5433], ["N", 0.5828, 0.7134, 0.7131], ["B", 0.9316, 0.8806, 0.8797], ["B", 0.7383, 0.5492, 0.2982], ["O", 0.9783, 0.3785, 0.4411], ["O", 0.5995, 0.1953, 0.3168], ["B", 0.0541, 0.9666, 0.8619], ["O", 0.8836, 0.5332, 0.7626], ["O", 0.4656, 0.6375, 0.1979]]}, "structure_after_r2scan": {"lattice_angstrom": [[11.888, 0.381, -0.01], [0.381, 12.05, -0.007], [-0.01, -0.007, 11.909]], "sites_fractional": [["Ti", 0.3572, 0.2763, 0.1668], ["O", 0.8258, 0.8757, 0.3864], ["N", 0.6676, 0.1238, 0.8091], ["O", 0.2048, 0.8004, 0.3947], ["O", 0.375, 0.0365, 0.6159], ["O", 0.6654, 0.38, 0.5307], ["O", 0.6856, 0.7529, 0.4445], ["B", 0.7876, 0.7941, 0.4548], ["O", 0.5487, 0.0944, 0.0856], ["O", 0.4717, 0.3461, 0.1055], ["O", 0.4004, 0.8514, 0.8541], ["N", 0.8095, 0.2326, 0.7089], ["O", 0.0434, 0.7642, 0.4888], ["O", 0.3147, 0.9569, 0.4162], ["B", 0.8667, 0.218, 0.6191], ["O", 0.2261, 0.5659, 0.4136], ["B", 0.3241, 0.7953, 0.9111], ["B", 0.1342, 0.1281, 0.816], ["Ti", 0.9376, 0.524, 0.909], ["Ti", 0.6678, 0.5224, 0.9697], ["O", 0.6955, 0.5576, 0.6871], ["B", 0.9556, 0.2672, 0.4377], ["B", 0.5304, 0.782, 0.6249], ["B", 0.8869, 0.1513, 0.2841], ["B", 0.7594, 0.8443, 0.9725], ["Ti", 0.5582, 0.8225, 0.3771], ["B", 0.6044, 0.0365, 0.7571], ["O", 0.6347, 0.5829, 0.1036], ["O", 0.1182, 0.3079, 0.6479], ["B", 0.1554, 0.204, 0.6213], ["B", 0.086, 0.6735, 0.7213], ["B", 0.1998, 0.4268, 0.217], ["O", 0.5702, 0.9649, 0.3945], ["O", 0.9501, 0.2512, 0.9852], ["Ti", 0.8467, 0.3184, 0.0833], ["Ti", 0.6719, 0.1555, 0.1499], ["B", 0.5741, 0.6072, 0.1986], ["O", 0.0368, 0.406, 0.9094], ["O", 0.0156, 0.6889, 0.2564], ["O", 0.4929, 0.8464, 0.5441], ["B", 0.5115, 0.1838, 0.3485], ["O", 0.9144, 0.4122, 0.1666], ["B", 0.3812, 0.7073, 0.2416], ["N", 0.2667, 0.694, 0.196], ["Ti", 0.9528, 0.5662, 0.1846], ["O", 0.0832, 0.6406, 0.8357], ["B", 0.3103, 0.8495, 0.3788], ["N", 0.823, 0.8376, 0.8858], ["O", 0.9564, 0.2242, 0.3336], ["O", 0.6917, 0.8492, 0.0571], ["B", 0.7191, 0.1019, 0.9091], ["B", 0.4433, 0.0862, 0.0428], ["O", 0.7635, 0.4714, 0.3911], ["B", 0.5917, 0.3645, 0.6163], ["B", 0.6965, 0.2172, 0.733], ["O", 0.2384, 0.7514, 0.8513], ["O", 0.3627, 0.5835, 0.6041], ["O", 0.3955, 0.4519, 0.4548], ["O", 0.1553, 0.9066, 0.5619], ["B", 0.1629, 0.6879, 0.9038], ["O", 0.9495, 0.9789, 0.8027], ["O", 0.9926, 0.7301, 0.6805], ["B", 0.6868, 0.8726, 0.1715], ["B", 0.3051, 0.484, 0.388], ["O", 0.57, 0.4164, 0.9524], ["O", 0.1116, 0.2276, 0.8642], ["O", 0.6541, 0.63, 0.8681], ["O", 0.8159, 0.5981, 0.2535], ["B", 0.1319, 0.418, 0.6362], ["B", 0.571, 0.3511, 0.0486], ["O", 0.1721, 0.6635, 0.0153], ["O", 0.1163, 0.5096, 0.2256], ["O", 0.5074, 0.1598, 0.4617], ["O", 0.9399, 0.6065, 0.0392], ["O", 0.4968, 0.4329, 0.6259], ["B", 0.8072, 0.526, 0.6826], ["O", 0.6216, 0.5841, 0.3013], ["O", 0.0315, 0.864, 0.9199], ["B", 0.0329, 0.2925, 0.9223], ["O", 0.4117, 0.2124, 0.2956], ["B", 0.8117, 0.9602, 0.3124], ["O", 0.7606, 0.0821, 0.0029], ["O", 0.2954, 0.4259, 0.288], ["B", 0.6383, 0.6388, 0.7528], ["O", 0.1611, 0.1204, 0.7027], ["O", 0.8704, 0.0522, 0.3347], ["O", 0.0416, 0.4861, 0.6037], ["Ti", 0.2483, 0.0237, 0.5417], ["O", 0.8123, 0.4465, 0.9654], ["B", 0.9636, 0.7523, 0.5706], ["O", 0.5504, 0.9625, 0.819], ["O", 0.8535, 0.7549, 0.5435], ["B", 0.9537, 0.4432, 0.5468], ["N", 0.6765, 0.2975, 0.0865], ["O", 0.8353, 0.1841, 0.1863], ["B", 0.4202, 0.4893, 0.5604], ["O", 0.3307, 0.776, 0.0244], ["O", 0.4183, 0.007, 0.9666], ["N", 0.8408, 0.4703, 0.5783], ["O", 0.6057, 0.2809, 0.6942], ["O", 0.2317, 0.4601, 0.6601], ["O", 0.1834, 0.1666, 0.5169], ["O", 0.7505, 0.9577, 0.2124], ["O", 0.2091, 0.3424, 0.143], ["B", 0.2554, 0.7107, 0.0776], ["B", 0.2573, 0.5693, 0.6409], ["O", 0.1349, 0.0292, 0.8733], ["B", 0.7504, 0.4431, 0.5001], ["B", 0.1347, 0.8264, 0.4877], ["O", 0.3553, 0.1573, 0.0752], ["B", 0.4586, 0.9411, 0.8821], ["O", 0.6193, 0.8147, 0.2326], ["N", 0.4011, 0.7848, 0.3293], ["O", 0.9248, 0.2, 0.5278], ["Ti", 0.1557, 0.6556, 0.3002], ["O", 0.1804, 0.6558, 0.6583], ["O", 0.6087, 0.0317, 0.643], ["Ti", 0.5074, 0.0248, 0.5297], ["N", 0.5682, 0.7201, 0.7045], ["B", 0.9236, 0.885, 0.8674], ["B", 0.735, 0.5525, 0.3148], ["O", 0.9813, 0.3728, 0.4572], ["O", 0.612, 0.1783, 0.2905], ["B", 0.0497, 0.9625, 0.8638], ["O", 0.8792, 0.5447, 0.7688], ["O", 0.4634, 0.6417, 0.1897]]}, "run_times": ["r²SCAN and HSE06 on the channel's crystal in our DFT code (8 atoms): 26 s on 16 vCPUs (Intel Xeon).", "melt, quench and vibrations of the glass with PET-MAD, 6 runs (126 atoms): 2,942 to 3,735 s each on 4 vCPUs (AMD EPYC).", "r²SCAN relaxation of the glass in our DFT code, 6 runs (126 atoms): 288 to 784 s each on 16 vCPUs (AMD EPYC, Intel Xeon).", "levels of the glass in our DFT code, once with HSE06 and twice with dielectric-dependent PBE0, 6 runs (126 atoms): 261 to 479 s each on 16 vCPUs (AMD EPYC, Intel Xeon).", "melt and quench of the insulator on the channel with PET-MAD, 10 runs (242 atoms): 743 to 1,336 s each on 16 vCPUs (AMD EPYC, Intel Xeon).", "r²SCAN relaxation of the stack in our DFT code, 10 runs (242 atoms): 150 to 382 s each on 16 vCPUs (AMD EPYC, Intel Xeon)."]}